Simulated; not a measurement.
{"material": "amorphous Si₇₀N₃₀ at 2.450 g/cm³", "family": "covalent amorphous films", "design": {"base": "Si", "second": "N", "second_percent": 30, "third": null, "third_percent": 0, "fourth": null, "fourth_percent": 0, "packing": 94}, "nominal_atomic_percent": {"N": 30.0, "Si": 70.0}, "method": "One cell of this glass, which learned potentials quenched from the melt and DFT then relaxed. One cell's values scatter about the glass's. Springs hindered gas molecules from forming while it was hot, and where there is Si they also hinder any O from bonding to C or H. The density is an input. So fast a quench leaves far more dangling bonds than a real film has, and the composition may really crystallise or unmix. VASP then calculated the cells in r²SCAN+rVV10 at one k-point, without spin. A cell counts as relaxed if no force is over 0.15 eV/Å. A learned potential proposes how the ions follow a strain or a field, and directions in which it slides are pinned. That can leave one cell's modulus a fifth too high. The moduli are Voigt's averages, an upper bound. Neighbours are counted within 0.4 Å of the sum of their covalent radii but not across four-membered rings, and their means are over the atoms other than hydrogen. The mean bond length averages each kind of bond's median, and leaves out bonds to hydrogen. The formation energy is from the elements' crystals and molecules, whose runs had their own cutoff and k-meshes, with no correction. The electrons' responses are plain r²SCAN's. The spectrum is of independent electrons on a finer mesh, with the empty bands raised by HSE06's shift. The index is at 633 nm, from ε∞ in a finite field, with that spectrum's dispersion. A defect's absorption can pull a cell's index below √ε∞.", "check_against_measurements": {"summary": "Against measurements on deposited films, at their measured densities, this method's mean error, and its root-mean-square error in a change, were: Young's modulus 15% high and 31% (9 cases, and 4 with no value); index 31% high and 76% (10 cases, and 7 with no value); dielectric constant κ 4% low and 23% (13 cases, and 1 with no value). Over amorphous materials of all sorts, they were 1% high and 2% for 50 bond lengths, and 1% high and 13% for 53 coordination numbers. The index did no better than predicting no change. No formation energy or thermal conductivity was compared.", "properties": {"Young's modulus": {"bar": "missed, with an error in a change of 31%, against a bar of 22% and 143% for predicting no change", "least_change_taken_as_resolved": "37%"}, "dielectric constant κ": {"bar": "missed, with an error in a change of 23%, against a bar of 15% and 40% for predicting no change", "least_change_taken_as_resolved": "27%"}, "mean bond length": {"bar": "missed, with an error in a change of 2.7% among films, against a bar of 2% and 22% for predicting no change", "least_change_taken_as_resolved": "4%"}, "mean coordination number": {"bar": "missed, with an error in a change of 13% (15% among films), against a bar of 10% and 69% for predicting no change", "least_change_taken_as_resolved": "17%"}}, "failed": {"refractive index": "an error in a change of 76%, against a bar of 3.5% and 18% for predicting no change"}}, "atoms_in_the_cell": {"N": 30, "Si": 70}, "density_g_per_cm3": 2.45, "youngs_modulus_gpa": 146.301, "mean_coordination": 3.64, "mean_bond_length_angstrom": 2.073, "formation_energy_ev_per_atom": -0.38, "pressure_gpa": -3.956, "bulk_modulus_gpa": 92.177, "shear_modulus_gpa": 59.209, "failures": [], "structure_from_the_learned_potential": {"cubic_cell_side_angstrom": 11.738, "positions_angstrom": {"N": [[3.931, 4.61, 10.503], [9.088, 7.72, 3.966], [9.729, 10.689, 9.877], [7.611, 8.856, 9.99], [3.79, 8.31, 3.85], [1.855, 9.415, 5.745], [2.962, 10.878, 7.931], [1.659, 5.081, 4.166], [5.33, 9.744, 8.907], [2.983, 6.821, 6.002], [4.281, 9.367, 1.418], [6.406, 7.421, 7.752], [6.319, 7.616, 4.742], [5.096, 7.325, 10.316], [2.066, 7.263, 1.923], [3.729, 4.096, 5.828], [7.194, 9.648, 2.807], [3.002, 8.107, 8.606], [1.658, 9.842, 2.907], [5.85, 7.284, 2.066], [4.496, 5.665, 3.833], [10.365, 8.719, 6.31], [0.201, 7.738, 4.125], [9.609, 11.362, 5.965], [0.551, 7.014, 7.532], [7.589, 9.378, 5.831], [4.579, 9.072, 6.405], [0.307, 9.937, 8.184], [2.756, 5.259, 8.195], [10.154, 8.055, 9.012]], "Si": [[9.782, 8.143, 0.592], [10.695, 4.03, 0.245], [2.296, 1.758, 10.366], [8.971, 9.363, 9.019], [1.137, 2.625, 7.019], [1.578, 3.385, 3.175], [6.018, 8.924, 1.575], [2.669, 1.472, 4.2], [2.364, 4.472, 9.68], [10.769, 5.136, 2.346], [1.508, 10.604, 7.033], [9.146, 4.904, 10.437], [10.935, 11.368, 4.733], [4.154, 4.427, 7.46], [11.52, 10.584, 9.765], [11.156, 5.856, 6.731], [0.511, 5.513, 10.865], [6.947, 5.912, 1.833], [4.39, 2.518, 5.403], [3.602, 3.303, 1.906], [0.456, 4.264, 5.443], [2.945, 8.747, 2.444], [10.673, 3.423, 3.898], [11.316, 8.415, 7.765], [6.186, 8.383, 6.293], [3.28, 8.459, 5.466], [2.435, 0.177, 0.525], [0.011, 1.197, 10.115], [6.999, 0.962, 10.148], [3.805, 10.108, 11.607], [9.852, 4.389, 8.232], [7.177, 1.856, 7.969], [6.131, 5.636, 7.898], [3.852, 0.976, 2.22], [6.152, 8.278, 9.271], [3.578, 0.522, 8.822], [5.238, 11.115, 10.031], [0.743, 9.423, 4.355], [6.294, 1.175, 2.134], [9.036, 9.834, 6.637], [3.431, 8.035, 10.368], [4.02, 3.108, 11.406], [1.03, 0.729, 5.722], [8.877, 11.688, 11.039], [8.557, 2.96, 5.136], [3.941, 9.466, 7.954], [10.273, 6.925, 10.364], [6.291, 2.464, 0.057], [2.287, 6.819, 7.622], [4.836, 2.097, 7.635], [10.421, 0.078, 2.407], [7.812, 4.05, 7.214], [3.229, 5.45, 4.95], [0.159, 9.164, 11.716], [5.112, 7.214, 3.624], [6.436, 2.608, 4.055], [0.736, 10.696, 1.655], [9.116, 1.188, 6.645], [0.902, 6.493, 3.071], [7.782, 9.28, 11.697], [5.354, 5.587, 10.185], [1.671, 7.278, 0.17], [10.435, 1.516, 0.372], [7.058, 4.733, 11.507], [5.429, 4.443, 2.977], [9.13, 6.773, 2.449], [10.441, 7.499, 5.079], [7.632, 8.648, 4.237], [8.004, 11.072, 2.041], [10.816, 2.23, 8.081]]}}, "structure_relaxed_by_dft": {"cubic_cell_side_angstrom": 11.738, "positions_angstrom": {"N": [[3.927, 4.63, 10.492], [9.089, 7.729, 3.979], [9.757, 10.695, 9.915], [7.603, 8.888, 10.001], [3.777, 8.288, 3.843], [1.84, 9.4, 5.746], [2.962, 10.896, 7.924], [1.641, 5.051, 4.141], [5.333, 9.766, 8.894], [2.963, 6.805, 5.993], [4.256, 9.337, 1.389], [6.402, 7.432, 7.76], [6.3, 7.627, 4.744], [5.084, 7.349, 10.315], [2.033, 7.237, 1.925], [3.703, 4.077, 5.831], [7.186, 9.615, 2.792], [3.001, 8.107, 8.595], [1.65, 9.817, 2.912], [5.844, 7.267, 2.064], [4.491, 5.638, 3.839], [10.355, 8.721, 6.33], [0.176, 7.701, 4.14], [9.631, 11.363, 5.971], [0.549, 7.019, 7.54], [7.589, 9.369, 5.849], [4.565, 9.063, 6.403], [0.31, 9.942, 8.192], [2.751, 5.242, 8.179], [10.155, 8.07, 9.038]], "Si": [[9.806, 8.164, 0.569], [10.695, 4.034, 0.241], [2.319, 1.843, 10.319], [8.982, 9.38, 9.041], [1.105, 2.62, 6.975], [1.611, 3.362, 3.075], [6.0, 8.899, 1.56], [2.68, 1.477, 4.186], [2.36, 4.437, 9.662], [10.726, 5.134, 2.339], [1.507, 10.605, 7.026], [9.134, 4.891, 10.431], [10.951, 11.361, 4.733], [4.169, 4.445, 7.447], [11.557, 10.584, 9.785], [11.163, 5.848, 6.741], [0.515, 5.489, 10.839], [6.964, 5.907, 1.848], [4.397, 2.503, 5.401], [3.665, 3.292, 1.904], [0.434, 4.281, 5.418], [2.932, 8.72, 2.442], [10.519, 3.514, 3.972], [11.315, 8.417, 7.781], [6.175, 8.386, 6.297], [3.267, 8.443, 5.462], [2.438, 0.227, 0.519], [0.07, 1.194, 10.091], [6.998, 0.943, 10.142], [3.78, 10.128, 11.6], [9.89, 4.38, 8.24], [7.207, 1.836, 7.978], [6.137, 5.649, 7.906], [3.892, 0.949, 2.225], [6.144, 8.3, 9.272], [3.58, 0.559, 8.808], [5.22, 11.126, 10.035], [0.723, 9.393, 4.354], [6.307, 1.177, 2.133], [9.042, 9.843, 6.643], [3.418, 8.043, 10.355], [4.079, 3.138, 11.41], [1.048, 0.709, 5.689], [8.925, 0.028, 11.018], [8.507, 3.017, 5.196], [3.936, 9.478, 7.952], [10.268, 6.9, 10.365], [6.319, 2.451, 0.07], [2.283, 6.804, 7.619], [4.882, 2.112, 7.637], [10.437, 0.047, 2.409], [7.819, 4.056, 7.276], [3.204, 5.428, 4.944], [0.171, 9.187, 11.734], [5.102, 7.19, 3.625], [6.437, 2.608, 4.074], [0.764, 10.715, 1.661], [9.119, 1.194, 6.647], [0.862, 6.467, 3.069], [7.791, 9.277, 11.711], [5.35, 5.605, 10.186], [1.649, 7.265, 0.173], [10.511, 1.535, 0.374], [7.059, 4.716, 11.512], [5.451, 4.428, 2.984], [9.13, 6.815, 2.433], [10.425, 7.476, 5.114], [7.622, 8.645, 4.244], [7.995, 11.057, 2.061], [10.8, 2.213, 8.076]]}}, "run_times": ["melt and quenches on learned NEPs in LAMMPS, and an anneal on PET-MAD-S 1.6, 6 runs (100 atoms): 3,527 to 4,687 s each on 4 vCPUs (AMD EPYC).", "r²SCAN+rVV10 relaxation in VASP, 6 runs (100 atoms): 649 to 1,143 s each on 16 vCPUs (AMD EPYC).", "r²SCAN response to a field in VASP, 3 runs (100 atoms): 1,635 to 2,442 s each on 16 vCPUs (AMD EPYC).", "r²SCAN+rVV10 force constants in VASP, 3 runs (100 atoms): 531 to 884 s each on 16 vCPUs (AMD EPYC).", "r²SCAN+rVV10 elastic constants in VASP, 6 runs (100 atoms): 870 to 2,268 s each on 16 vCPUs (AMD EPYC).", "HSE06 levels in VASP, 4 runs (100 atoms): 92 to 138 s each on 16 vCPUs (AMD EPYC).", "r²SCAN optical spectrum in VASP, 4 runs (100 atoms): 573 to 886 s each on 16 vCPUs (AMD EPYC).", "r²SCAN response to a field in VASP, with no result: 6,929 s on 16 vCPUs (AMD EPYC)."]}